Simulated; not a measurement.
{"step": "CH3Cl* → CH3* + Cl*", "face": "CoSi₂(111)", "about": "Part of a network of reactions for the thermal atomic layer deposition of CoSi2 on itself. The slab was cut from the crystal at rev-vdW-DF2's lattice (a = 5.349 Å), and is 10.7 Å thick, with its lowest 50% of atoms held and Si outermost. In rev-vdW-DF2 it had the lowest surface energy of 18 endings of 9 low-index faces that aren't polar, each in its smallest cell, at chemical potentials midway between those of the film's equilibria with its two neighbouring solids. In rev-vdW-DF2's tests of this slab with Cl, CO and an adatom, a finer k-mesh than the energies' moved an energy of adsorption by up to 0.02 eV (1.6%), a wider cell (where the site was the same) by 0.01 eV (1.2%), and more held layers by 0.09 eV (7.5%), where the percentages are of those energies' mean size.", "method": "Plane-wave PAW DFT in our DFT code. rev-vdW-DF2 made the structures and vibrations, from starts that learned potentials proposed, and r²SCAN+rVV10, optB88-vdW and RPBE are single points on those structures. optB88-vdW is close kin to rev-vdW-DF2, so their agreement shows little, and RPBE has no dispersion, so it binds large fragments too weakly. A star marks what is adsorbed. Each fragment is alone in its cell on a clean face, where a film that grows is crowded and rough. Energies are electronic, with no zero-point energy unless they say so. The slab is Co36Si72, with its lowest 54 atoms held, in a cell of 1.12 nm² by 27.5 Å, with a dipole correction. Its k-mesh is 2×2 shifted for structures and 3×3 shifted for energies, which are extrapolated from a Gaussian smearing of 0.2 eV. Each energy had a search for lower electronic states. rev-vdW-DF2's also tested for a magnet, and the other methods have spin only where it found one. Wavenumbers are with the slab held still, so by the reduced mass the stretch of a bond to one of its atoms is too low, by up to about half where that atom is much the lighter. Reactants and products are each at their lowest found, and apart, from runs that aren't among those timed here. Free molecules and solids were relaxed in rev-vdW-DF2 too, in cells and meshes of their own, and each method has one cutoff for them and the slab. Atoms count as bonded within 1.22 times the sum of their covalent radii plus 0.1 Å, and hollows of different stacking aren't told apart.", "search": "The learned potential PET-MAD began 18 scans and 40 guesses with the bonds half made, and refined the lowest, which it also tried at 24 other places. Another learned potential climbed from 32 copies of the lowest tops. DFT tried 4 of the lowest paths, and a lower one may exist. Moves between sites and conformers are taken to be faster than the step. One calculator jumped between all these structures, which is the likely cause of any warning on its trajectory's energy.", "known_errors": ["Against 15 barriers of small molecules on Ru, Rh, Ir and NiAl, derived from measurements (three are those of functionals that match molecular beams, one of them RPBE), the mean absolute error was 0.41 eV (46% of the mean size) in rev-vdW-DF2, 0.50 (55%) in r²SCAN+rVV10, 0.35 (39%) in optB88-vdW and 0.16 (18%) in RPBE. On average rev-vdW-DF2 put the 7 from the gas 0.56 eV (77%) too low, the 5 splittings on the surface 0.29 eV (31%) too low and the 3 recombinations 0.28 eV (22%) too high. In rev-vdW-DF2, 29 differences between them of over 0.2 eV (0.87 on average) were 58% off, and 86% had the right sign. So rev-vdW-DF2 missed our pass mark (0.2 eV and 25%, with differences under 50% off and 85% right in sign). RPBE met it. Trends between faces are barely tested. No measured case had a halogen, a precursor or a large ligand, or was on Mo or a silicide.", "A random 162 steps were searched again on PET-MAD alone, about three times as hard and from another seed. In rev-vdW-DF2 its top was over 0.1 eV lower (about 14% of a typical barrier) in 24, and that much higher in 11. Only 10 of the lower ones were converged saddles that lead to the products, and those were at most 0.5 eV lower.", "As a test of the program alone, VASP made r²SCAN+rVV10 single points on the same structures for 1099 steps of smaller fragments without spin. Its barriers differed from our DFT code's by a mean 0.004 eV (0.6% of their mean size), and by at most 0.03."], "outcome": "The top is a saddle that was converged on DFT's forces, with a negative curvature along its mode. DFT relaxations from its two sides gave the structures before and after it. Those could stop at 0.05 eV/Å, so either may be a shelf and no true minimum.", "top_above_the_reactants_eV": {"rev-vdW-DF2": 1.0, "r²SCAN+rVV10": 1.0, "optB88-vdW": 1.0, "RPBE": 1.25, "range": "0.25 eV, 24% of their mean size (0.00 eV without RPBE)"}, "top_above_the_free_molecule_eV": {"rev-vdW-DF2": 0.71, "r²SCAN+rVV10": 0.7, "optB88-vdW": 0.66, "RPBE": 1.35, "range": "0.69 eV, 81% of their mean size (0.05 eV without RPBE)", "signs": "agree"}, "reaction_energy_eV": {"rev-vdW-DF2": -1.39, "r²SCAN+rVV10": -1.73, "optB88-vdW": -1.35, "RPBE": -1.12, "range": "0.61 eV, 44% of their mean size (0.38 eV without RPBE)", "signs": "agree"}, "rates": {"about": "By transition-state theory, at kT/h over the highest in free energy of the top and the two sides, with no tunnelling, diffusion or count of equivalent paths. Where two fragments meet, a constant is per site, and is to be multiplied by both coverages. The adsorbate's atoms vibrate harmonically on a rigid slab, with imaginary modes and those under 50 cm⁻¹ raised to that, which understates the entropy of what is loosely bound.", "°C": [200, 300, 400], "forward": {"rev-vdW-DF2_zero_point_change_to_the_top_eV": -0.07, "rev-vdW-DF2_prefactor_over_the_top_at_300_°C_per_s": "2.9e+11", "log10_rate_constant_per_s": {"rev-vdW-DF2": [1.5, 3.3, 4.5], "r²SCAN+rVV10": [1.5, 3.3, 4.5], "optB88-vdW": [1.5, 3.3, 4.5], "RPBE": [-1.1, 1.1, 2.7], "range": [2.6, 2.2, 1.8], "range_without_RPBE": [0.0, 0.0, 0.0]}}, "backward": {"rev-vdW-DF2_zero_point_change_to_the_top_eV": -0.04, "rev-vdW-DF2_prefactor_over_the_top_at_300_°C_per_s": "2.0e+13", "log10_rate_constant_per_s": {"rev-vdW-DF2": [-11.8, -7.4, -4.3], "r²SCAN+rVV10": [-15.5, -10.4, -6.8], "optB88-vdW": [-11.4, -7.0, -4.0], "RPBE": [-11.5, -7.2, -4.1], "range": [4.1, 3.4, 2.8], "range_without_RPBE": [4.1, 3.4, 2.8]}}, "from_the_gas": {"about": "Of an ideal gas that is trapped at every collision, and then either leaves or takes this step, on 15 sites a nm².", "collisions_per_site_and_s_at_10_Pa": [11000.0, 10000.0, 9500.0], "log10_chance_per_collision": {"rev-vdW-DF2": [-10.2, -8.7, -7.7], "r²SCAN+rVV10": [-10.1, -8.6, -7.6], "optB88-vdW": [-9.7, -8.3, -7.3], "RPBE": [-17.1, -14.4, -12.5], "range": [7.4, 6.1, 5.2], "range_without_RPBE": [0.5, 0.4, 0.4]}}}, "in_rev-vdW-DF2": {"apart": {"CH3Cl*": "no bond to the slab", "CH3*": "C to 1 Si", "Cl*": "Cl to 1 Co and 1 Si"}, "along_the_path": {"before": {"eV_against_the_top_on_the_structures_mesh": -1.0, "parting_C1–Cl5_Å": 1.8, "bonded": "no bond to the slab"}, "top": {"eV_against_the_top_on_the_structures_mesh": 0.0, "parting_C1–Cl5_Å": 2.4, "bonded": "Cl to 1 Si"}, "after": {"eV_against_the_top_on_the_structures_mesh": -2.43, "parting_C1–Cl5_Å": 3.77, "bonded": "C to 1 Si; Cl to 1 Si"}}, "at_the_top": {"bonds_to_the_slab_Å": {"Cl5–Si(s)": [2.23]}, "own_bonds_Å": {"C1–H2": 1.08, "C1–H3": 1.09, "C1–H4": 1.08}, "bader_charge_e": -0.38, "bader_charges_e": {"C1": -0.07, "H2": 0.08, "H3": 0.07, "H4": 0.09, "Cl5": -0.55}, "work_function_eV": {"clean": 5.15, "with_it": 4.76}, "largest_move_of_a_slab_atom_Å": 0.06, "wavenumbers_cm-1": "385i 62 84 101 123 218 274 611 745 874 1333 1378 3004 3173 3242", "structure_Å": "C1 0.00 0.00 2.49; H2 -0.14 -0.82 1.79; H3 0.33 -0.25 3.50; H4 0.07 1.03 2.15; Cl5 -2.37 0.34 2.24; Si(s) -2.28 0.21 0.02"}}, "notes": ["In RPBE the reactant lies above the free molecule at this structure, so that method's rates here mean little.", "No barrier was sought between the gas and its adsorbed state."], "run_times": ["a search for a fragment's poses with the learned potential PET-MAD (113 atoms): 194 s on 16 vCPUs (AMD EPYC).", "a search for a step's saddles with the learned potential PET-MAD (113 atoms): 1,031 s on 16 vCPUs (AMD EPYC).", "rev-vdW-DF2 search for a saddle and its ends in our DFT code, with the learned potential PET-MAD choosing the steps, 2 runs (113 atoms): 815 to 1,166 s each on 16 vCPUs (AMD EPYC).", "rev-vdW-DF2 relaxation of a slab in our DFT code (108 atoms): 32 s on 16 vCPUs (AMD EPYC).", "rev-vdW-DF2 single point on a slab in our DFT code, with a search for lower electronic states, 3 runs (108 to 113 atoms): 19 to 449 s each on 16 vCPUs (AMD EPYC).", "r²SCAN+rVV10 single point on a slab in our DFT code, with a search for lower electronic states, 2 runs (108 to 113 atoms): 115 to 223 s each on 16 vCPUs (AMD EPYC).", "optB88-vdW single point on a slab in our DFT code, with a search for lower electronic states, 2 runs (108 to 113 atoms): 45 to 73 s each on 16 vCPUs (AMD EPYC).", "RPBE single point on a slab in our DFT code, with a search for lower electronic states, 2 runs (108 to 113 atoms): 34 to 60 s each on 16 vCPUs (AMD EPYC).", "searches for saddles and their ends with a learned potential, and not DFT (113 atoms): 33 s on one shared H100.", "rev-vdW-DF2 force constants of an adsorbate by finite differences in our DFT code (113 atoms): 835 s on 16 vCPUs (AMD EPYC)."]}